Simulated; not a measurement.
{"series": "The Pt–Y system: Hall coefficients", "what_changes": "the structure, and the share of Y where the formulas differ", "about": "These values are gathered from the members' own records, and the series may have further members that aren't given here. A pair of members is compared in the methods that have both. The methods disagree on it if two put it in opposite orders, each by more than any stated margin, and it's otherwise too close to tell if one is within that margin. Signs are counted likewise. A percentage is null where the mean size is within the margin. Agreement between methods doesn't show that they're right.", "quantities": [{"quantity": "the mean weak-field Hall coefficient at 295 K, for equal mean free paths, in 1e-10 m³/C", "methods_and_checks": ["Plane-wave PAW DFT, on perfect crystals at zero pressure, some of which may really be disordered, or stable only at another pressure or temperature. The main method is r²SCAN. Every method takes the main one's 0 K lattice. The transport is semiclassical, and the scattering isn't calculated: all states are assumed to have equal paths. The mean is a third of the Hall tensor's trace, and is negative for electrons. Our Hall coefficients missed their lab check, which was fixed beforehand for equal paths. In 15 nonmagnetic compounds at room temperature, two of them silicides and none an aluminide, the main method's differed from the measured ones by a median 59%, with one sign wrong, and 5 of 14 elements' signs were wrong too. For equal times the compounds' differed by 57%, with no sign wrong. With the phonons' own scattering they differed by 39%, with no sign wrong, in the 14 that gave a value. Most of the measurements are of films or were read off figures, and three doubtful ones were left out. Other studies of three of our worst misses, which we looked for only afterwards, differ from those used by up to tenfold and lie nearer to ours, so these figures may overstate our errors up to twofold."], "members": [{"member": "YPt3 (Pm-3m)", "note": "In HSE06 the program warned of a possible lower state, with a gap or unpaired spins, though true metals can get that warning too. None was searched for.", "r²SCAN": 3.04, "PBEsol": 3.22, "LAK": 2.99, "HSE06": 2.71, "r²SCAN with spin–orbit coupling": 2.98}, {"member": "YPt2 (Fd-3m)", "note": "In HSE06 the program warned of a possible lower state, with a gap or unpaired spins, though true metals can get that warning too. None was searched for. In r²SCAN its bands' parts of the mean Hall coefficient for equal paths nearly cancel, so unequal scattering could change even its sign.", "r²SCAN": 2.57, "PBEsol": 2.62, "LAK": 2.46, "HSE06": 2.77, "r²SCAN with spin–orbit coupling": 4.21}, {"member": "YPt (Pnma)", "note": "In HSE06 the program warned of a possible lower state, with a gap or unpaired spins, though true metals can get that warning too. None was searched for. For a field along at least one axis, the Hall coefficient's sign depends on the scattering. In r²SCAN its bands' parts of the mean Hall coefficient for equal paths nearly cancel, so unequal scattering could change even its sign.", "r²SCAN": 0.165, "PBEsol": -0.055, "LAK": 0.166, "HSE06": -0.195, "r²SCAN with spin–orbit coupling": -0.068}, {"member": "Y5Pt3 (P6_3/mcm)", "note": "In HSE06 the program warned of a possible lower state, with a gap or unpaired spins, though true metals can get that warning too. None was searched for. The mean Hall coefficient's sign depends on the scattering: r²SCAN's for equal paths is the opposite of that for equal times, and so may be wrong. In r²SCAN its bands' parts of the mean Hall coefficient for equal paths nearly cancel, so unequal scattering could change even its sign. In r²SCAN its ρλ differs 2.4-fold between directions, so a polycrystal's Hall coefficient can lie far from this mean. In LAK the Hall tensor's terms change sharply with energy, which our row of energies may not resolve, so at 295 K it may be 10% off or more.", "r²SCAN": 0.161, "PBEsol": -0.075, "LAK": 0.553, "HSE06": 1.44, "r²SCAN with spin–orbit coupling": -2.64}, {"member": "Y2Pt (Pnma)", "note": "In HSE06 the program warned of a possible lower state, with a gap or unpaired spins, though true metals can get that warning too. None was searched for. In r²SCAN its bands' parts of the mean Hall coefficient for equal paths nearly cancel, so unequal scattering could change even its sign. In r²SCAN its ρλ differs 2.5-fold between directions, so a polycrystal's Hall coefficient can lie far from this mean.", "r²SCAN": -0.765, "PBEsol": -0.216, "LAK": -1.12, "HSE06": -0.16, "r²SCAN with spin–orbit coupling": 0.438}], "agreement": {"margin": 0.05, "all methods": {"on_each_member's_sign": {"agree": 2, "disagree": 3}, "on_each_pair's_order": {"agree": 6, "disagree": 4}}, "PBEsol against r²SCAN": {"on_each_member's_sign": {"agree": 3, "disagree": 2}, "on_each_pair's_order": {"agree": 9, "disagree": 0, "too_close_to_tell": 1}, "mean_difference": 0.0646, "mean_absolute_difference_as_percent_of_the_mean_size": 18.4, "mean_absolute_difference_in_changes_between_members_as_percent_of_their_mean_size": 19.7}, "LAK against r²SCAN": {"on_each_member's_sign": {"agree": 5, "disagree": 0}, "on_each_pair's_order": {"agree": 9, "disagree": 0, "too_close_to_tell": 1}, "mean_difference": -0.0244, "mean_absolute_difference_as_percent_of_the_mean_size": 13.6, "mean_absolute_difference_in_changes_between_members_as_percent_of_their_mean_size": 16.0}, "HSE06 against r²SCAN": {"on_each_member's_sign": {"agree": 4, "disagree": 1}, "on_each_pair's_order": {"agree": 7, "disagree": 1, "too_close_to_tell": 2}, "mean_difference": 0.279, "mean_absolute_difference_as_percent_of_the_mean_size": 41.4, "mean_absolute_difference_in_changes_between_members_as_percent_of_their_mean_size": 42.1}, "r²SCAN with spin–orbit coupling against r²SCAN": {"on_each_member's_sign": {"agree": 2, "disagree": 3}, "on_each_pair's_order": {"agree": 6, "disagree": 3, "too_close_to_tell": 1}, "mean_difference": -0.0502, "mean_absolute_difference_as_percent_of_the_mean_size": 88.6, "mean_absolute_difference_in_changes_between_members_as_percent_of_their_mean_size": 103.0}}}, {"quantity": "the mean weak-field Hall coefficient at 295 K, for equal relaxation times, in 1e-10 m³/C", "methods_and_checks": ["Plane-wave PAW DFT, on perfect crystals at zero pressure, some of which may really be disordered, or stable only at another pressure or temperature. The main method is r²SCAN. Every method takes the main one's 0 K lattice. The transport is semiclassical, and the scattering isn't calculated: all states are assumed to have equal times. The mean is a third of the Hall tensor's trace, and is negative for electrons. Our Hall coefficients missed their lab check, which was fixed beforehand for equal paths. In 15 nonmagnetic compounds at room temperature, two of them silicides and none an aluminide, the main method's differed from the measured ones by a median 59%, with one sign wrong, and 5 of 14 elements' signs were wrong too. For equal times the compounds' differed by 57%, with no sign wrong. With the phonons' own scattering they differed by 39%, with no sign wrong, in the 14 that gave a value. Most of the measurements are of films or were read off figures, and three doubtful ones were left out. Other studies of three of our worst misses, which we looked for only afterwards, differ from those used by up to tenfold and lie nearer to ours, so these figures may overstate our errors up to twofold."], "members": [{"member": "YPt3 (Pm-3m)", "note": "In HSE06 the program warned of a possible lower state, with a gap or unpaired spins, though true metals can get that warning too. None was searched for.", "r²SCAN": 2.19, "PBEsol": 2.42, "LAK": 2.1, "HSE06": 2.03, "r²SCAN with spin–orbit coupling": 2.2}, {"member": "YPt2 (Fd-3m)", "note": "In HSE06 the program warned of a possible lower state, with a gap or unpaired spins, though true metals can get that warning too. None was searched for. In r²SCAN its bands' parts of the mean Hall coefficient for equal paths nearly cancel, so unequal scattering could change even its sign.", "r²SCAN": 7.96, "PBEsol": 7.8, "LAK": 7.78, "HSE06": 7.27, "r²SCAN with spin–orbit coupling": 13.7}, {"member": "YPt (Pnma)", "note": "In HSE06 the program warned of a possible lower state, with a gap or unpaired spins, though true metals can get that warning too. None was searched for. For a field along at least one axis, the Hall coefficient's sign depends on the scattering. In r²SCAN its bands' parts of the mean Hall coefficient for equal paths nearly cancel, so unequal scattering could change even its sign.", "r²SCAN": 1.06, "PBEsol": 1.02, "LAK": 1.06, "HSE06": 0.833, "r²SCAN with spin–orbit coupling": 0.111}, {"member": "Y5Pt3 (P6_3/mcm)", "note": "In HSE06 the program warned of a possible lower state, with a gap or unpaired spins, though true metals can get that warning too. None was searched for. The mean Hall coefficient's sign depends on the scattering: r²SCAN's for equal paths is the opposite of that for equal times, and so may be wrong. In r²SCAN its bands' parts of the mean Hall coefficient for equal paths nearly cancel, so unequal scattering could change even its sign. In r²SCAN its ρλ differs 2.4-fold between directions, so a polycrystal's Hall coefficient can lie far from this mean. In LAK the Hall tensor's terms change sharply with energy, which our row of energies may not resolve, so at 295 K it may be 10% off or more.", "r²SCAN": -0.331, "PBEsol": -0.146, "LAK": 0.011, "HSE06": 0.782, "r²SCAN with spin–orbit coupling": -0.776}, {"member": "Y2Pt (Pnma)", "note": "In HSE06 the program warned of a possible lower state, with a gap or unpaired spins, though true metals can get that warning too. None was searched for. In r²SCAN its bands' parts of the mean Hall coefficient for equal paths nearly cancel, so unequal scattering could change even its sign. In r²SCAN its ρλ differs 2.5-fold between directions, so a polycrystal's Hall coefficient can lie far from this mean.", "r²SCAN": -4.34, "PBEsol": -3.26, "LAK": -4.97, "HSE06": -3.16, "r²SCAN with spin–orbit coupling": -0.757}], "agreement": {"margin": 0.05, "all methods": {"on_each_member's_sign": {"agree": 4, "disagree": 1}, "on_each_pair's_order": {"agree": 9, "disagree": 0, "too_close_to_tell": 1}}, "PBEsol against r²SCAN": {"on_each_member's_sign": {"agree": 5, "disagree": 0}, "on_each_pair's_order": {"agree": 10, "disagree": 0}, "mean_difference": 0.259, "mean_absolute_difference_as_percent_of_the_mean_size": 10.7, "mean_absolute_difference_in_changes_between_members_as_percent_of_their_mean_size": 10.1}, "LAK against r²SCAN": {"on_each_member's_sign": {"agree": 4, "disagree": 0, "too_close_to_tell": 1}, "on_each_pair's_order": {"agree": 10, "disagree": 0}, "mean_difference": -0.112, "mean_absolute_difference_as_percent_of_the_mean_size": 7.8, "mean_absolute_difference_in_changes_between_members_as_percent_of_their_mean_size": 7.8}, "HSE06 against r²SCAN": {"on_each_member's_sign": {"agree": 4, "disagree": 1}, "on_each_pair's_order": {"agree": 10, "disagree": 0}, "mean_difference": 0.243, "mean_absolute_difference_as_percent_of_the_mean_size": 21.2, "mean_absolute_difference_in_changes_between_members_as_percent_of_their_mean_size": 18.7}, "r²SCAN with spin–orbit coupling against r²SCAN": {"on_each_member's_sign": {"agree": 5, "disagree": 0}, "on_each_pair's_order": {"agree": 9, "disagree": 0, "too_close_to_tell": 1}, "mean_difference": 1.59, "mean_absolute_difference_as_percent_of_the_mean_size": 67.5, "mean_absolute_difference_in_changes_between_members_as_percent_of_their_mean_size": 64.2}}}, {"quantity": "the transverse magnetoresistance at 295 K, in 10 T and for a path of 10 nm, in %", "methods_and_checks": ["Plane-wave PAW DFT, on perfect crystals at zero pressure, some of which may really be disordered, or stable only at another pressure or temperature. The main method is r²SCAN. Every method takes the main one's 0 K lattice. The transport is semiclassical, and the scattering isn't calculated: all states are assumed to have equal paths. It's a mean over three axes at right angles, and has no lab check."], "members": [{"member": "YPt3 (Pm-3m)", "note": "In HSE06 the program warned of a possible lower state, with a gap or unpaired spins, though true metals can get that warning too. None was searched for.", "r²SCAN": 0.88, "PBEsol": 0.88, "LAK": 0.92, "HSE06": 0.99, "r²SCAN with spin–orbit coupling": 0.74}, {"member": "YPt2 (Fd-3m)", "note": "In HSE06 the program warned of a possible lower state, with a gap or unpaired spins, though true metals can get that warning too. None was searched for.", "r²SCAN": 1.4, "PBEsol": 1.3, "LAK": 1.4, "HSE06": 1.2, "r²SCAN with spin–orbit coupling": 1.5}, {"member": "YPt (Pnma)", "note": "In HSE06 the program warned of a possible lower state, with a gap or unpaired spins, though true metals can get that warning too. None was searched for.", "r²SCAN": 1.8, "PBEsol": 1.8, "LAK": 1.8, "HSE06": 1.9, "r²SCAN with spin–orbit coupling": 1.8}, {"member": "Y5Pt3 (P6_3/mcm)", "note": "In HSE06 the program warned of a possible lower state, with a gap or unpaired spins, though true metals can get that warning too. None was searched for.", "r²SCAN": 2.7, "PBEsol": 2.5, "LAK": 2.8, "HSE06": 2.9, "r²SCAN with spin–orbit coupling": 2.0}, {"member": "Y2Pt (Pnma)", "note": "In HSE06 the program warned of a possible lower state, with a gap or unpaired spins, though true metals can get that warning too. None was searched for.", "r²SCAN": 2.5, "PBEsol": 2.8, "LAK": 2.6, "HSE06": 2.4, "r²SCAN with spin–orbit coupling": 2.1}], "agreement": {"margin": 0.01, "all methods": {"on_each_member's_sign": {"agree": 5, "disagree": 0}, "on_each_pair's_order": {"agree": 9, "disagree": 1}}, "PBEsol against r²SCAN": {"on_each_member's_sign": {"agree": 5, "disagree": 0}, "on_each_pair's_order": {"agree": 9, "disagree": 1}, "mean_difference": 0.0, "mean_absolute_difference_as_percent_of_the_mean_size": 6.5, "mean_absolute_difference_in_changes_between_members_as_percent_of_their_mean_size": 23.2}, "LAK against r²SCAN": {"on_each_member's_sign": {"agree": 5, "disagree": 0}, "on_each_pair's_order": {"agree": 10, "disagree": 0}, "mean_difference": 0.048, "mean_absolute_difference_as_percent_of_the_mean_size": 2.6, "mean_absolute_difference_in_changes_between_members_as_percent_of_their_mean_size": 6.3}, "HSE06 against r²SCAN": {"on_each_member's_sign": {"agree": 5, "disagree": 0}, "on_each_pair's_order": {"agree": 10, "disagree": 0}, "mean_difference": 0.022, "mean_absolute_difference_as_percent_of_the_mean_size": 7.7, "mean_absolute_difference_in_changes_between_members_as_percent_of_their_mean_size": 21.3}, "r²SCAN with spin–orbit coupling against r²SCAN": {"on_each_member's_sign": {"agree": 5, "disagree": 0}, "on_each_pair's_order": {"agree": 9, "disagree": 1}, "mean_difference": -0.228, "mean_absolute_difference_as_percent_of_the_mean_size": 14.4, "mean_absolute_difference_in_changes_between_members_as_percent_of_their_mean_size": 42.2}}}]}